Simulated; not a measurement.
{"formula": "NiZr2Te4", "space_group": "Cm", "property": "relaxed structure and formation energy", "method": {"name": "r²SCAN+rVV10", "program": "dft"}, "notes": ["A learned potential took the relaxation's first steps, and DFT finished it. No distortion of lower symmetry was looked for, except any that an order of spins or orbitals brings, so the crystal may be unstable against one.", "The values with spin–orbit coupling rest on a further run, with no atom moved. All the others leave it out.", "The hull is built from a list of measured and predicted phases of these elements, in the same method. Most of those were relaxed by a learned potential and then loosely by DFT, which in a few left the potential's cell as it was.", "In our tests the cohesive energies of 22 transition metals missed by 0.4 eV per atom on average, and a compound carries its elements' errors in proportion.", "The states at the Fermi level are averaged over about 0.1 eV.", "A label such as Zr1 counts that element's sites, in the structure's order.", "Our list of phases has no other structure of this formula, so none was compared."], "values": {"formation_energy_eV_per_atom": -0.889, "energy_above_hull_meV_per_atom": 26, "cohesive_energy_eV_per_atom": 4.73, "band_gap_eV": 0.0, "states_at_fermi_level_per_eV_per_atom": 0.14, "unenhanced_sommerfeld_coefficient_mJ_per_K2_per_mol_of_atoms": 0.32, "density_g_per_cm3": 6.85, "volume_Å3_per_atom": 26.02, "magnetic_order": "none", "formation_energy_with_spin_orbit_eV_per_atom": -0.882, "band_gap_with_spin_orbit_eV": 0.0, "states_at_fermi_level_with_spin_orbit_per_eV_per_atom": 0.14, "dimensions_of_bonding": 3, "is_polar": true, "nearest_neighbours_Å": {"Ni–Te": 2.43, "Zr–Te": 2.84}, "neighbours": {"Ni": "4 Te (2 at 2.43, 1 at 2.45 and 1 at 2.62 Å) and 3 Zr (2 at 3.04 and 1 at 3.13 Å) [NiTe₄, with angles of 97, 99, 113 and 121°]", "Zr1": "6 Te (1 at 2.84, 3 at 2.91 and 2 at 2.92 Å) and 1 Ni at 3.13 Å [ZrTe₆ octahedron, angles 81 to 97°]", "Zr2": "6 Te at 2.92 to 3.02 Å and 2 Ni at 3.04 Å [ZrTe₆ octahedron, angles 83 to 95°]", "Te1 and Te4": "1 Ni at 2.45 to 2.62 Å and 3 Zr at 2.91 to 3.02 Å", "Te2": "3 Zr (1 at 2.84 and 2 at 2.94 Å)", "Te3": "2 Ni at 2.43 Å (113° apart) and 3 Zr (2 at 2.91 and 1 at 2.92 Å)"}, "shortest_distances_of_other_pairs_Å": {"Zr–Zr": 3.89}, "lowest_mixture_of_other_formulas": [{"formula": "ZrTe2", "space_group": "P-3m1", "share_of_atoms": 0.6, "formation_energy_eV_per_atom": -1.057, "structure_is_from": "the Materials Project"}, {"formula": "Ni5Zr3Te6", "space_group": "Cm", "share_of_atoms": 0.4, "formation_energy_eV_per_atom": -0.702, "structure_is_from": "our own calculations"}], "energy_above_that_mixture_meV_per_atom": 26}, "structure": {"cell": {"a": 14.677, "b": 4.05, "c": 6.944, "beta": 118.05}, "sites": [["Ni", "2a", 0, 0, 0], ["Zr", "2a", 0.1682, 0, 0.4902], ["Zr", "2a", 0.6539, 0, 0.9983], ["Te", "2a", 0.0279, 0, 0.6788], ["Te", "2a", 0.2977, 0, 0.2898], ["Te", "2a", 0.524, 0, 0.2121], ["Te", "2a", 0.798, 0, 0.7998]], "relaxed_in": "r²SCAN+rVV10", "before_relaxation": {"source": "a calculated one, made by putting other elements into a structure from the Materials Project or the Crystallography Open Database and relaxing it with the learned potential PET-OMat", "space_group": "Cm", "cell": {"a": 14.84, "b": 4.048, "c": 6.966, "beta": 117.8}, "sites": [["Ni", "2a", 0, 0, 0], ["Zr", "2a", 0.1695, 0, 0.4915], ["Zr", "2a", 0.6543, 0, 0.9993], ["Te", "2a", 0.0278, 0, 0.6781], ["Te", "2a", 0.2972, 0, 0.2888], ["Te", "2a", 0.5235, 0, 0.2182], ["Te", "2a", 0.7974, 0, 0.8021]]}}, "notes_on_the_results": {"notes": ["Through its 4 Te, Ni shares edges with 3 Zr, and corners with 2 Ni (Ni–Te–Ni 113°) and 6 Zr. Through its 6 Te, Zr1 shares edges with 1 Ni and 6 Zr, and corners with 5 Ni. Through its 6 Te, Zr2 shares edges with 2 Ni and 6 Zr, and a corner with 1 Ni.", "The formation energy is relative to ferromagnetic fcc Ni, ω-Zr (lower in r²SCAN+rVV10 than its usual form) and trigonal Te.", "The relaxed crystal is itself among the listed phases, one built by analogy with a form of NiZr₂S₄.", "No lower state came from starting with parallel or opposed spins.", "It has no gap, as the valence and conduction bands overlap, by at least 0.46 eV.", "With spin–orbit coupling it has no gap, as the valence and conduction bands overlap by at least 0.48 eV. Without it there is none, as they overlap by at least 0.46 eV. The two overlaps come from different k-points, so a change in them needn't all be the coupling's."], "on_the_method": {"known_error": "On compounds with a large volume per atom in our tests, it missed measured formation enthalpies by 0.06 eV per atom and volumes by 1.7% on average. Its competing phases and elements may have used any of our builds. Put on one zero, their energies agreed within 0.13 meV per atom in nine of ten, but about one magnetic run in fifty ended in another state."}}, "run_times": {"relaxation_and_ground_state": ["The learned potential PET-OMat, first guess at the structure, which DFT may not use (7 atoms): 8 s on 4 vCPUs (Intel Xeon).", "r²SCAN+rVV10 single point, 5 runs (7 atoms): from 16 s (192 k-points, light settings) to 20 s (240 k-points, light settings) on 4 vCPUs (AMD EPYC), summing to 91 s.", "r²SCAN+rVV10 single point, 8 runs: from 10 s (7 atoms, 200 k-points, spin-polarised, light settings) to 47 s (14 atoms, 120 k-points, spin-polarised, light settings) on 16 vCPUs (AMD EPYC), summing to 2.9 min.", "r²SCAN+rVV10 relaxation (7 atoms, 243 k-points, 6 steps): 17 s on 16 vCPUs (AMD EPYC).", "r²SCAN+rVV10 single point with band energies, 2 runs (7 atoms, 240 k-points): 16 s (bands at 314 k-points) and 25 s (bands at 1,130 k-points) on 16 vCPUs (AMD EPYC).", "r²SCAN+rVV10 single point with band energies, 2 runs (7 atoms, 240 k-points): 26 s (bands at 12 k-points) and 31 s (bands at 10 k-points) on 4 vCPUs (AMD EPYC).", "r²SCAN+rVV10 single point with density of states (7 atoms, 135 k-points, 1,080-point k-mesh for the density of states): 12 s on 16 vCPUs (AMD EPYC).", "r²SCAN+rVV10+SOC single point with density of states (7 atoms, 135 k-points, 1,080-point k-mesh for the density of states): 58 s on 16 vCPUs (AMD EPYC).", "r²SCAN+rVV10+SOC single point with band energies (7 atoms, 135 k-points, bands at 13 k-points): 19 s on 16 vCPUs (AMD EPYC).", "Together these used 96 vCPU-minutes."]}}